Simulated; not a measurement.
{"formula": "CoP2", "space_group": "P2_1/c", "property": "quasiparticle band gap", "method": {"name": "G₀W₀ from r²SCAN with the DFT code's correction for the incomplete basis, without phonons or spin–orbit coupling", "program": "The DFT code, with the basis correction from", "known_error": "In our tests on 9 compounds of Fe, Co or Ni, G₀W₀ from r²SCAN with the basis correction and the self-energy's diagonal alone missed 9 measured band gaps by 0.3 eV on average (by 35% in the median) and by 0.4 at worst, and was too wide in 8 and too narrow in 1. Spin–orbit coupling was included in 7 of those tests."}, "notes": ["If the gap lies between d levels of Co, it is among the least sure in GW, and can change by over 0.5 eV with the functional that GW starts from.", "Coordinates of k are in the reciprocal axes of the conventional cell."], "caution": "Some of these results are doubtful; see the notes after them.", "structure": {"cell": {"a": 5.519, "b": 5.523, "c": 5.586, "beta": 114.34}, "sites": [["Co", "4e", 0.2279, 0.0019, 0.2123], ["P", "4e", 0.1607, 0.1279, 0.8187], ["P", "4e", 0.3424, 0.6262, 0.1327]], "relaxed_in": "r²SCAN", "starting_structure": "a measured one from the Crystallography Open Database"}, "values": {"band_gap_eV": 0.8, "gap_type": "direct, or nearly so", "valence_top_at": "zone-boundary point k = (0.5, 0, 0)", "conduction_bottom_at": "zone-boundary point k = (0.5, 0, 0)", "least_direct_gap_eV": 0.8, "numerical_error_eV": 0.27, "quasiparticle_weight_at_valence_top": 0.74, "quasiparticle_weight_at_conduction_bottom": 0.7, "gap_between_the_same_states_in_r²SCAN_eV": 0.58, "gap_between_the_same_states_with_bare_exchange_eV": null}, "measured": ["Measured: band gap 0.34 eV (powder, temperature dependence of resistivity)."], "ground_state": {"method": "r²SCAN", "program": "dft", "energy_above_hull_meV_per_atom": 0, "band_gap_eV": 0.56, "magnetic_order": "none"}, "notes_on_the_results": {"notes": ["Other k-points, in another valley or along a flat band, lie so near an edge in energy that whether the gap is direct is too close to tell. Taken at face value, the conduction band is 0.02 eV higher at a point near k = (0.04, 0, 0.22) than at the zone-boundary point k = (0.5, 0, 0).", "In r²SCAN the conduction-band bottom is at a point near k = (0.04, 0, 0.22), where G₀W₀'s band is too near its own bottom to tell which is lower.", "On 90 k-points, with the screening and the empty bands cut off at 100 eV, G₀W₀'s gap is an unconverged 1.18 eV between the final edge states. Extrapolating the mesh, from 48 and 90 points, changes that by 0.00 eV. The DFT code's own correction for the incomplete basis, taken from two further runs on that finer mesh, one without it and one with it and with the program's own choice of bands and screening cutoff, changes it by −0.38 eV. An edge lies between the mesh's points, where the correction is interpolated. The numerical error is about ±0.27 eV, mostly from the basis. The basis's share of that error isn't measured for this crystal, but is taken as 40% of the correction, and at least 0.25 eV.", "An edge lies at a k-point that only the coarser mesh has, so the gap with bare exchange isn't given.", "The compact d levels of Co converge very slowly with the basis in GW, so where they form a band edge, the gap rests on the DFT code's correction for that basis, and may be off by a few tenths of an eV. Its accuracy isn't established for Co, where the error may be larger.", "As is usual, this G₀W₀ takes only the self-energy's diagonal, and linearises the quasiparticle equation. The weights Z are from the runs without the basis correction.", "The DFT code gives the quasiparticle levels and their correction for the basis, and our own scripts extrapolate them in k-points and interpolate them onto a denser mesh of k-points.", "The remaining notes are on the crystal's structure and ground state.", "Learned potentials relaxed some other structures of this formula and put them higher, and DFT didn't calculate them, so one may still be lower."]}, "run_times": {"this_property": ["G₀W₀@r²SCAN quasiparticle energies with their ground state, 2 runs (12 atoms, 406 bands, 100 eV screening cutoff): 20 s (48 k-points) and 40 s (90 k-points) on 16 vCPUs (Intel Xeon).", "r²SCAN single point with band energies (12 atoms, 150 k-points, bands at 42 k-points): 10 s on 4 vCPUs (AMD EPYC).", "G₀W₀@r²SCAN quasiparticle energies without the basis correction, with their ground state (12 atoms, 90 k-points, 406 bands, 100 eV screening cutoff): 5.5 min on 16 vCPUs (Intel Xeon).", "G₀W₀@r²SCAN quasiparticle energies with the basis correction, with their ground state (12 atoms, 90 k-points, 274 bands, 100 eV screening cutoff): 7.7 min on 16 vCPUs (Intel Xeon).", "Together these used 3.8 vCPU-hours."]}}